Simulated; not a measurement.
{"formula": "Ba3(BO3)P", "space_group": "P6_3/mmc", "property": "point defect", "of": {"defect": "O vacancy"}, "method": {"name": "DD-RSH-CAM supercell at one k-point, with the atoms held where r²SCAN left them after a search in PBEsol, and corrected for its size", "program": "VASP 6.6.1, with our DFT code for the band gap and the permittivities, and pydefect 0.10.1 for the correction", "known_error": "Seven anion vacancies' levels were 0.2 eV from measured ones on average."}, "notes": ["Charges from +2 to 0 were calculated, in a supercell of 48 atoms whose images lie 9.6 Å apart. There, at one mean-value k-point, away from Γ, VASP relaxed five defect structures with PBEsol, and then, with r²SCAN, the best at each charge that the defect held. A relaxation stops, often at its first step in the second functional, once it is predicted to gain under 4 meV more in the first or 8 meV in the second, and that gain is counted. One that runs out of steps may have up to 50 meV left. The size correction (after Kumagai and Oba) uses a static permittivity of 14.5 to 15.4 by axis.", "In our tests on nine oxides of Zn, Cd or main-group metals, DD-RSH-CAM's gap was always wider than the measured one, by 0.7 eV on average. So this gap may be too wide, and levels may lie nearer one edge or both than is given.", "The remaining notes are on the crystal's structure and ground state.", "The gap in r²SCAN is typically 20 to 30% too narrow, by our tests."], "caution": "Some of these results are doubtful; see the notes after them.", "structure": {"cell": {"a": 5.515, "c": 13.615}, "sites": [["Ba", "2b", 0, 0, 0.25], ["Ba", "4f", "1/3", "2/3", 0.5989], ["B", "2c", "1/3", "2/3", 0.25], ["P", "2a", 0, 0, 0], ["O", "6h", 0.4785, 0.957, 0.25]], "relaxed_in": "r²SCAN", "starting_structure": "a measured one from the Crystallography Open Database"}, "values": {"host_band_gap_eV": 2.88, "stable_charges": [2, 1, 0], "further_charges_may_be_stable": true, "transition_levels": [{"charges": "+2/+1", "above_valence_band_eV": 0.63, "below_conduction_band_eV": 2.25}, {"charges": "+1/0", "above_valence_band_eV": 1.31, "below_conduction_band_eV": 1.57}]}, "ground_state": {"method": "r²SCAN", "program": "our DFT code", "energy_above_hull_meV_per_atom": 0, "magnetic_order": "none"}, "notes_on_the_results": {"notes": ["VASP then ran DD-RSH-CAM on three of the defect's structures and on the perfect cell, with the atoms held. Those are the states that were stable in r²SCAN or might become so, and the hybrid hasn't tested any other charge. The valence-band top is the perfect cell's highest level, moved by r²SCAN's step from its k-point to the true top, and the gap of 2.9 eV is DD-RSH-CAM's by our DFT code. DD-RSH-CAM's share of exact exchange falls from 100% at short range to 21% at long range, which is the inverse of the crystal's electronic permittivity, and is half way between at 0.4 Å.", "As the Fermi level rises through the gap, the defect's charge goes from +2 to +1, then 0. (+2/+1) lies 0.63 eV above the valence-band top and 2.25 eV below the conduction-band bottom. (+1/0) lies 1.31 eV above the valence-band top and 1.57 eV below the conduction-band bottom. No negative state was found to be stable in the gap.", "Counting from the valence-band top, the study from r²SCAN's energies, in HSE06's gap of 2.3 eV, has (+2/+1) at 0.12 eV; (+1/0) at 0.85 eV. That puts (+2/+1) 2.15 eV and (+1/0) 1.42 eV below HSE06's conduction-band bottom.", "At a charge of +2, its nearest B (at first 1.39 Å away) moves about 0.45 Å outwards. At a charge of +1, with one unpaired electron and 80% of the atoms' spin on one B and two O, its nearest B (at first 1.39 Å away) moves about 0.15 Å outwards. At a charge of 0, its nearest B (at first 1.39 Å away) moves about 0.05 Å inwards.", "At a charge of 0, DD-RSH-CAM leaves a force of 0.7 eV/Å, net of any in the perfect cell, on an atom, so that state might gain up to some tenths of an eV by relaxing.", "No run was made at a negative charge, since the search stops where PBEsol shows no level of the defect's own for more electrons, so such a state isn't ruled out."]}, "run_times": {"this_property": ["Our DFT code, r²SCAN DFPT permittivity and Born charges with their ground state (16 atoms, 50 k-points, further k-points of its own for the field's response): 30 s on 16 vCPUs (AMD EPYC).", "Our DFT code, RPA@r²SCAN dielectric matrix at one q-point with its ground state (16 atoms, 4 k-points, 1,496 empty bands, 150 eV screening cutoff): 76 s on 16 vCPUs (Intel Xeon).", "Our DFT code, DD-RSH-CAM single point (16 atoms, 32 k-points): 41 s on 16 vCPUs (AMD EPYC).", "Our DFT code, DD-RSH-CAM's screened stand-in single point with band energies (16 atoms, 32 k-points, bands at 1 k-point): 53 s on 16 vCPUs (AMD EPYC).", "Our DFT code, r²SCAN single point (16 atoms, 32 k-points): 7 s on 4 vCPUs (AMD EPYC).", "Our DFT code, HSE06 single point with band energies (16 atoms, 32 k-points, bands at 1 k-point): 40 s on 16 vCPUs (AMD EPYC).", "Our DFT code, r²SCAN single point with band energies (16 atoms, 81 k-points, bands at 4 k-points): 11 s on 4 vCPUs (AMD EPYC).", "Our DFT code, r²SCAN DFPT Γ-point phonons, permittivity and Born charges with their ground state (16 atoms, 50 k-points, further k-points of its own for the field's response): 51 s on 16 vCPUs (AMD EPYC).", "pydefect, finite-size charge corrections, 8 runs: 2 to 3 s each on 4 vCPUs, summing to 18 s.", "Its runs, timed or not, include those on the perfect crystal, and the semilocal search for the defect's structures."]}}